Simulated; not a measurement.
{"formula": "ScHf", "space_group": "R-3m", "property": "electric field gradients and quadrupole couplings", "method": {"name": "r²SCAN", "program": "dft", "known_error": "In our tests on 74 crystals, none a known magnet or with a U, 83 quadrupole couplings lay typically 10% from the measured ones, but small ones can be far off, and in four salts with nearly degenerate d orbitals Fe's Mössbauer splittings were mostly 1.6 to 3 times too large."}, "notes": ["The gradients are for atoms at rest. Vzz is the tensor's principal value of largest size. A coupling is the size of eQVzz/h, for the isotope's tabulated quadrupole moment Q (Stone, IAEA, INDC(NDS)-0833, 2021).", "Spin–orbit coupling is left out, which can move the gradients at and beside Hf. In our tests it moved some heavy elements' by next to nothing, and Bi's in Bi₂Se₃ by over half.", "The gradients are those of the magnetic state, whose order, uneven filling of the orbitals or slight distortion can give a site a gradient or an asymmetry that the structure's symmetry forbids. Where it makes a site's atoms differ, the largest is given. An NQR line leaves out the hyperfine field of that order, which would split it.", "The remaining notes are on the crystal's structure and ground state.", "r²SCAN can give a metal moments that are too large, or that the real one lacks, and can choose the wrong order."], "caution": "Some of these results are doubtful; see the notes after them.", "values": {"sites": {"Sc": {"Vzz_1e21_V_per_m2": -1.67, "asymmetry": 0.0, "Vzz_axis": "along c", "isotope": "45Sc", "quadrupole_coupling_size_MHz": 8.86, "highest_NQR_line_MHz": 1.9}, "Hf": {"Vzz_1e21_V_per_m2": 9.95, "asymmetry": 0.0, "isotope": "177Hf", "quadrupole_coupling_size_MHz": 811, "highest_NQR_line_MHz": 174}}}, "structure": {"cell": {"a": 3.217, "c": 31.491}, "sites": [["Sc", "6c", 0, 0, 0.1232], ["Hf", "6c", 0, 0, 0.2941]], "relaxed_in": "r²SCAN", "starting_structure": "a calculated one from the Alexandria database"}, "ground_state": {"method": "r²SCAN", "program": "dft", "energy_above_hull_meV_per_atom": 53, "magnetic_order": "antiferromagnetic"}, "notes_on_the_results": {"notes": ["At Hf, a coarser mesh of k-points may change the gradient by up to a quarter, or by 0.04 × 10²¹ V/m² where it is small.", "The remaining notes are on the crystal's structure and ground state.", "Another structure of this formula, one from the Materials Project in space group P-6m2, lies 14 meV per atom below the crystal."]}, "run_times": {"this_property": ["r²SCAN single point with electric field gradients, 2 runs (8 atoms, spin-polarised): 2.2 min (2,700 k-points) and 2.2 min (1,024 k-points) on 16 vCPUs (Intel Xeon)."]}}